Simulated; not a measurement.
{"formula": "Mg3ZnSe4", "space_group": "P-43m", "property": "point defect", "of": {"defect": "F on Se's site"}, "method": {"name": "HSE06 supercell at one k-point, with the atoms held where r²SCAN+rVV10 left them after a search in PBEsol, and corrected for its size", "program": "VASP 6.6.1, with our DFT code for the band gap and the permittivities, and pydefect 0.10.1 for the correction", "known_error": "Twenty donors' levels were 0.13 eV from measured ones on average, but the eight deeper than 0.1 eV were 0.3 off and the worst 1.2."}, "notes": ["Charges from +1 to −1 were calculated, in a supercell of 48 atoms whose images lie 10.1 Å apart. There, at one mean-value k-point, away from Γ, VASP relaxed twelve defect structures with PBEsol, and then, with r²SCAN+rVV10, the best at each charge that the defect held. A relaxation stops, often at its first step in the second functional, once it is predicted to gain under 4 meV more in the first or 8 meV in the second, and that gain is counted. One that runs out of steps may have up to 50 meV left. The size correction (after Kumagai and Oba) uses a static permittivity of 7.3.", "Only the nearest neighbours are listed, so longer bonds may be left out.", "The remaining notes are on the crystal's structure and ground state.", "The gap in r²SCAN+rVV10 is typically 20 to 30% too narrow, by our tests."], "caution": "Some of these results are doubtful; see the notes after them.", "structure": {"cell": {"a": 5.857}, "sites": [["Mg", "3c", 0, 0.5, 0.5], ["Zn", "1a", 0, 0, 0], ["Se", "4e", 0.2434, 0.2434, 0.2434]], "relaxed_in": "r²SCAN+rVV10", "starting_structure": "a calculated one from the Alexandria database"}, "values": {"host_band_gap_eV": 3.25, "stable_charges": [1, -1], "transition_levels": [{"charges": "+1/-1", "above_valence_band_eV": 2.8, "below_conduction_band_eV": 0.45}]}, "ground_state": {"method": "r²SCAN+rVV10", "program": "our DFT code", "energy_above_hull_meV_per_atom": 31, "magnetic_order": "none"}, "notes_on_the_results": {"notes": ["VASP then ran HSE06 on four of the defect's structures and on the perfect cell, with the atoms held. Those are the states that were stable in r²SCAN or might become so, and the hybrid hasn't tested any other charge. The valence-band top is the perfect cell's highest level, moved by r²SCAN's step from its k-point to the true top, and the gap of 3.2 eV is HSE06's by our DFT code.", "As the Fermi level rises through the gap, the defect's charge goes from +1 to −1. (+1/−1) lies 2.80 eV above the valence-band top and 0.45 eV below the conduction-band bottom. It takes more than one electron at once (negative U), and there the charge 0 lies 0.10 eV higher.", "Counting from the valence-band top, the study from r²SCAN+rVV10's energies, in the same gap, has (+1/−1) at 2.67 eV.", "At a charge of +1, it has 3 Mg at 2.13 Å, where Se had 1 Zn at 2.47 Å and 3 Mg at 2.56 Å (of which 1 Zn is now 3.97 Å away), and lies 0.7 Å off the site, and one Zn atom has moved 0.8 Å away from the defect's site. At a charge of −1, it has 3 Mg at 1.98 to 2.13 Å, where Se had 1 Zn at 2.47 Å and 3 Mg at 2.56 Å (of which 1 Zn is now 3.14 Å away), and lies 1.3 Å off the site, and one Zn atom has moved 0.7 Å towards the defect's site.", "HSE06 often makes so wide a gap too narrow, by a few tenths of an eV or, in the widest, by over 2 eV, so levels may lie further from one edge or both than is given, and one just inside the true gap may be missed."]}, "run_times": {"this_property": ["Our DFT code, r²SCAN single point, 2 runs (8 atoms): 7 s (54 k-points) and 27 s (256 k-points) on 4 vCPUs.", "Our DFT code, r²SCAN single point with band energies, 3 runs (8 atoms): from 4 s (54 k-points, bands at 2 k-points) to 9 s (54 k-points, bands at 19 k-points) on 4 vCPUs, summing to 21 s.", "Our DFT code, HSE06 single point (8 atoms, 54 k-points): 9 s on 16 vCPUs (AMD EPYC).", "Our DFT code, r²SCAN DFPT Γ-point phonons, permittivity and Born charges with their ground state (8 atoms, 5×5×5 k-mesh, further k-points of its own for the field's response): 71 s on 4 vCPUs (Intel Xeon 6975P-C).", "pydefect, finite-size charge corrections, 16 runs: 2 to 3 s each on 4 vCPUs, summing to 33 s.", "Its runs, timed or not, include those on the perfect crystal, and the semilocal search for the defect's structures."]}}